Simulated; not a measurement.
{"formula": "Ba2Ir3O9", "space_group": "I23", "property": "dilute substitutional solute", "of": {"solute": "Ti"}, "method": {"name": "r²SCAN supercell, relaxed in a fixed cell and corrected for its strain", "program": "dft", "known_error": "In pure non-magnetic metals, plain r²SCAN missed 22 measured heats of solution by 0.13 eV on average and up to 0.5, 32 changes of volume by 0.6 Å³ and up to 3.8, with transition metals' the worst, and 18 bindings with a vacancy by 0.07 eV and up to 0.2, and all three heats at saturation were 0.3 to 0.7 eV too high; no compound was checked; no magnet was checked in this functional."}, "notes": ["An element's sites are numbered in the order in which the structure lists them.", "The values leave out spin–orbit coupling.", "The remaining notes are on the crystal's structure and ground state.", "Without a U, r²SCAN can turn an insulating oxide or halide with moments into a metal.", "The magnetic orders were compared without spin–orbit coupling, which is strong on Ir, and can change which is lowest.", "r²SCAN can give a metal moments that are too large, or that the real one lacks, and can choose the wrong order."], "caution": "Some of these results are doubtful; see the notes after them.", "values": {"replaces": "Ir", "heat_of_solution_from_its_element_eV": -7.52, "chemical_potential_of_the_replaced_atom_for_that_heat_from_its_element_eV": -0.7, "heat_of_solution_at_saturation_eV": 1.3, "change_of_volume_Å3_per_solute_atom": -1.3}, "structure": {"cell": {"a": 9.455}, "sites": [["Ba", "8c", 0.1893, 0.1893, 0.1893], ["Ir", "12e", 0.3435, 0.5, 0], ["O", "12d", 0.3594, 0, 0], ["O", "24f", 0.0154, 0.3433, 0.7053]], "relaxed_in": "r²SCAN", "starting_structure": "a calculated one from the Materials Project"}, "ground_state": {"method": "r²SCAN", "program": "dft", "energy_above_hull_meV_per_atom": 0, "magnetic_order": "antiferromagnetic"}, "notes_on_the_results": {"notes": ["Those differ slightly, which adds to the error of any difference between the runs, and can by itself fail a check.", "One atom of Ti took the place of one of Ir or Ba or O in an antiferromagnetic supercell of 56 atoms that repeats every 8.2 Å, and the atoms were relaxed in the fixed cell. Each of 16 unlike sites was calculated.", "Its heat of solution on Ir is −7.52 eV, counted from ω-Ti (space group P6/mmm, lower in r²SCAN than its usual form), so dissolving it gives off heat. That is for the growth of the host that favours the solute most, with a chemical potential, counted from the element at 0 K, of −0.70 eV for Ir, in equilibrium with O₂ gas at 1000 K and 1 bar and solid Ba₂IrO₅ from Alexandria. The heat would be −7.51 eV on Ir, −7.47 eV on Ir, −7.43 eV on Ir, −2.99 eV on Ba, −2.99 eV on Ba, −1.17 eV on O2, −1.11 eV on O2, −0.69 eV on O2, −0.62 eV on O1, −0.58 eV on O2, −0.53 eV on O1, −0.53 eV on O2, −0.49 eV on O1, −0.48 eV on O2 and −0.42 eV on O1, in the growth that favours each. So those differences needn't be site preferences. The Ti prefers the site of Ir to that of Ba by 4.61 eV where the host is grown poorest in Ir, the site of Ir to that of Ba by 4.48 eV where it is poorest in Ba, and the site of Ir to that of Ba by 4.42 eV where it is poorest in O. At saturation the heat on Ir is 1.30 eV, with chemical potentials, counted from the elements at 0 K, of −8.78 eV for Ti and −0.65 eV for Ir, in equilibrium with O₂ gas at 1000 K and 1 bar, solid IrO₂ from the Materials Project and solid Ba₄TiIr₃O₁₂ (structure by analogy). That heat depends on how stable solid Ba₄TiIr₃O₁₂ really is, for which only a predicted structure was used. The higher the heat at saturation, the less dissolves.", "With the Ti on Ir, relaxing moves the nearest atoms: 6 O by 0.01 Å outwards on average. The Ti ends 0.14 Å off the site, and as nearest neighbours has 6 O at 1.92 to 2.05 Å. By the cell's stress and the host's bulk modulus, each atom of Ti would shrink the crystal by 1.3 Å³, or 9% of a mean atom's volume. The Ti itself has next to no moment. The cell has a net moment of 1.51 μB.", "On Ir the Ti would change the volume by −1.1 Å³, and has 6 O at 1.91 to 2.07 Å. On Ir it would change the volume by −0.5 Å³, and has 6 O at 1.93 to 2.03 Å. On Ir it would change the volume by −0.5 Å³, and has 6 O at 1.95 to 2.01 Å. On Ba it would change the volume by −5.4 Å³, ends 0.99 Å off the site, and has 4 O at 1.87 to 2.01 Å.", "With the Ti on O2, a check fails. It changes the moments of atoms over 5.0 Å away by up to 0.7 μB, so the supercell has left the crystal's magnetic state. With the Ti on O2 or O1, a check fails. It changes the moments of atoms over 5.0 Å away by up to 0.5 μB, so the supercell has left the crystal's magnetic state. With the Ti on O2, a check fails. Of the 26 atoms over 5.0 Å away, it moves 2 by more than the 0.5 Å that is allowed. The largest such move is Ba's 0.87 Å, so the supercell may be too small for it, or the crystal unstable. With the Ti on O2, a check fails. Of the 27 atoms over 5.0 Å away, it moves 2 by more than the 0.5 Å that is allowed. The largest such move is Ba's 1.27 Å, so the supercell may be too small for it, or the crystal unstable. With the Ti on O1, a check fails. It changes the moments of atoms over 5.0 Å away by up to 0.6 μB, so the supercell has left the crystal's magnetic state. That bears only on a much dearer site's figure.", "No site between the atoms was calculated. Each cell was relaxed again after the Ti had been pushed 0.3 Å off its place, so that no symmetry could hold it. That lowered the cell's energy by 3.43 eV for the lone Ti on O1 and 4.00 eV for the lone Ti on O1, and the results above are for those forms. That relaxation also gained 0.06 eV for the lone Ti on O2, but a later run or check failed there, so the results above leave that out. A lower form may still have been missed. Zero-point motion and the entropy of vibrations are left out.", "The remaining notes are on the crystal's structure and ground state.", "In its magnetic order, a distortion shifts atoms by up to 0.02 Å, which is averaged out in the structure that is given.", "Spin–orbit coupling takes the ground state's density of states at the Fermi level from 0.33 to 0.49 per eV per atom.", "Spin–orbit coupling takes the ground state's largest spin moment from 0.42 to 0.13 μB."]}, "run_times": {"this_property": ["Choice of a supercell: 1 s on 16 vCPUs (AMD EPYC).", "r²SCAN single point, 61 runs (56 atoms, spin-polarised): from 43 s (18 k-points) to 15 min (180 k-points) on 16 vCPUs (AMD EPYC), summing to 4.1 h.", "r²SCAN relaxation in a fixed cell, with its SCF unconverged (56 atoms, 18 k-points, spin-polarised): 8.4 min on 16 vCPUs (AMD EPYC).", "r²SCAN relaxation in a fixed cell (56 atoms, 18 k-points, spin-polarised, 22 steps): 2.1 h on 32 vCPUs (AMD EPYC).", "r²SCAN relaxation in a fixed cell, 4 runs (56 atoms, 18 k-points, spin-polarised): from 57 min (25 steps) to 82 min (39 steps) on 16 vCPUs (AMD EPYC), summing to 4.6 h.", "r²SCAN relaxation in a fixed cell, 48 runs (56 atoms, 18 k-points, spin-polarised): from 64 s (5 steps) to 9.3 min (27 steps) on 16 vCPUs (AMD EPYC), summing to 2.3 h.", "Together these used 247 vCPU-hours.", "Its runs, timed or not, include those on the perfect crystal, but not any shared ones behind its elements' energies and its competing phases."]}}